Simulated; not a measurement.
{"formula": "LaCuTeS", "space_group": "P2_1/c", "property": "point defect", "of": {"defect": "Zr on La's site"}, "method": {"name": "DD-RSH-CAM supercell at one k-point, with the atoms held where r²SCAN left them after a search in PBEsol, and corrected for its size", "program": "VASP 6.6.1, with our DFT code for the band gap and the permittivities, and pydefect 0.10.1 for the correction", "known_error": "Seventeen donors' levels were 0.19 eV from measured ones on average, but the six deeper than 0.1 eV were 0.4 off and the worst 1.7."}, "notes": ["Charges from +1 to −1 were calculated, in a supercell of 48 atoms whose images lie 10.2 Å apart. There, at one mean-value k-point, away from Γ, VASP relaxed eleven defect structures with PBEsol, and then, with r²SCAN, the best at each charge that the defect held. A relaxation stops, often at its first step in the second functional, once it is predicted to gain under 4 meV more in the first or 8 meV in the second, and that gain is counted. One that runs out of steps may have up to 50 meV left. The size correction (after Kumagai and Oba) uses a static permittivity of 20 to 26 by axis.", "Where Zr has a partly filled d or f shell, its levels are less sure, since its structures and spins come from semilocal functionals, and a hybrid too can misplace such a shell. Much of the conduction-band bottom lies on La, whose 4f levels r²SCAN misplaces, so the defect's levels are less sure than usual.", "Only the nearest neighbours are listed, so longer bonds may be left out.", "The remaining notes are on the crystal's structure and ground state.", "r²SCAN puts Cu's and Ag's filled d levels too high, so such a compound's gap is typically 0.6 to 1.1 eV too narrow, and can close.", "With spin–orbit coupling a gap in r²SCAN is usually too narrow, so it needn't be nearer the real one than the gap without."], "structure": {"cell": {"a": 6.514, "b": 7.792, "c": 7.512, "beta": 94.69}, "sites": [["La", "4e", 0.1428, 0.0292, 0.2765], ["Cu", "4e", 0.4289, 0.6541, 0.4564], ["Te", "4e", 0.3805, 0.1088, 0.7228], ["S", "4e", 0.0948, 0.7277, 0.4999]], "relaxed_in": "r²SCAN", "starting_structure": "a measured one from the Crystallography Open Database"}, "values": {"host_band_gap_eV": 1.09, "stable_charges": [1, 0], "further_charges_may_be_stable": true, "transition_levels": [{"charges": "+1/0", "above_valence_band_eV": 0.87, "below_conduction_band_eV": 0.23}]}, "ground_state": {"method": "r²SCAN", "program": "our DFT code", "energy_above_hull_meV_per_atom": 0, "magnetic_order": "none"}, "notes_on_the_results": {"notes": ["VASP then ran DD-RSH-CAM on four of the defect's structures and on the perfect cell, with the atoms held. Those are the states that were stable in r²SCAN or might become so, with any other spin that lay lowest in PBEsol but that neither of the two could hold, and the hybrid hasn't tested any other charge. The valence-band top is the perfect cell's highest level, moved by r²SCAN's step from its k-point to the true top, and the gap of 1.1 eV is DD-RSH-CAM's by our DFT code. These values leave out spin–orbit coupling, which narrows the ground state's gap by 0.14 eV. DD-RSH-CAM's share of exact exchange falls from 100% at short range to 9% at long range, which is the inverse of the crystal's electronic permittivity, and is half way between at 0.4 Å. In our tests DD-RSH-CAM gives Cu₂O its measured gap, but makes those of CuCl, CuBr and CuI 0.5 to 0.8 eV too wide.", "As the Fermi level rises through the gap, the defect's charge goes from +1 to 0. (+1/0) lies 0.87 eV above the valence-band top and 0.23 eV below the conduction-band bottom. No negative state was found to be stable in the gap (but no starting structure put a second electron into the first one's distortion).", "Counting from the valence-band top, the study from r²SCAN's energies, in HSE06's gap of 1.1 eV, has (+1/0) at 0.89 eV. That puts (+1/0) 0.17 eV below HSE06's conduction-band bottom. That study's energy at a charge of 0 isn't plain r²SCAN's, whose self-interaction tends to spread a carrier. The trapped electron's energy is taken from its orbital, as calculated in the same structure without that carrier. Not all of that study's levels are settled.", "At a charge of +1, it has 4 S at 2.52 to 3.10 Å, 3 Te at 3.04 to 3.59 Å and 1 Cu at 3.25 Å, where La had 4 S at 2.88 to 3.04 Å, 4 Te at 3.26 to 3.63 Å and 1 Cu at 3.47 Å (of which 1 Te is now 3.83 Å away). At a charge of 0, with one unpaired electron and 81% of the atoms' spin on one Zr, it has 4 S at 2.61 to 2.98 Å, 4 Te at 3.17 to 3.76 Å and 1 Cu at 3.36 Å, where La had 4 S at 2.88 to 3.04 Å, 4 Te at 3.26 to 3.63 Å and 1 Cu at 3.47 Å."]}, "run_times": {"this_property": ["Our DFT code, r²SCAN DFPT permittivity and Born charges with their ground state (16 atoms, 112 k-points, further k-points of its own for the field's response): 11 s on one H100 GPU.", "Our DFT code, RPA@r²SCAN dielectric matrix at one q-point with its ground state (16 atoms, 2 k-points, 1,585 empty bands, 150 eV screening cutoff): 48 s on 16 vCPUs (AMD EPYC).", "Our DFT code, DD-RSH-CAM single point, 2 runs (16 atoms, 48 k-points): 3.3 to 3.6 min each on 32 vCPUs (AMD EPYC).", "Our DFT code, r²SCAN single point (16 atoms, 24 k-points): 17 s on 4 vCPUs (AMD EPYC).", "Our DFT code, HSE06 single point, 2 runs (16 atoms, 48 k-points): 2.9 min each on 32 vCPUs (AMD EPYC).", "Our DFT code, r²SCAN single point with band energies (16 atoms, 54 k-points, bands at 4 k-points): 23 s on 4 vCPUs (AMD EPYC).", "Our DFT code, r²SCAN DFPT Γ-point phonons, permittivity and Born charges with their ground state (16 atoms, 112 k-points, further k-points of its own for the field's response): 10 min on 16 vCPUs (AMD EPYC).", "pydefect, finite-size charge corrections, 19 runs: 2 to 4 s each on 4 vCPUs, summing to 48 s.", "Its runs, timed or not, include those on the perfect crystal, and the semilocal search for the defect's structures."]}}